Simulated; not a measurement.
{"molecule": "TiCl4(OH2)", "what": "The cross section and rate for the ionisation of aquatetrachlorotitanium by electrons, with its polarisability, in the gas", "formula": "H2Cl4OTi", "ligands": {"OH2": "aqua"}, "about": "Each species is calculated as one molecule in vacuum, in its lowest form found. Molecules are chosen to fill series, and some have never been made.", "series": ["The ions of MCl4(OH2), in the gas", "The ions of Ti(OH2)X4, in the gas", "The ions of TiCl4L (L neutral), in the gas"], "method": {"structure": "The lowest form found of the neutral, a singlet, from starts that the learned potential OrbMol-v2 proposed. It was relaxed in ωB97X-D3(BJ), in PySCF.", "cross_section": "The binary-encounter-Bethe (BEB) model of Kim and Rudd (Phys. Rev. A 50, 3954), a formula with no fitted constant, on the binding and kinetic energies of Hartree–Fock orbitals from PySCF 2.15.1. Those are in def2-TZVP. The level with the largest share (93%) of the orbital that ωB97X-D3(BJ)'s ion lacks is moved to ωB97M-V's vertical ionisation energy, as is any that lies above that, and the others keep Hartree–Fock's energies, which are often too deep. The rates depend strongly on those levels, so they're rougher than the peak. It's the total over all the ions that a collision gives, but leaves out excitation followed by autoionisation. Orbitals of like energies are listed together. Atoms beyond Ne have that basis uncontracted, and SBKJC core potentials, after Huo and Kim (Chem. Phys. Lett. 319, 576). Ionisation from those cores is left out.", "on_G₀W₀'s_levels": "The same sum, on ωB97X-D3(BJ)'s orbitals in that basis, with their binding energies from PySCF's G₀W₀ (density-fitted, by analytic continuation), and with no level moved. Each estimates a band of the photoelectron spectrum, without spin–orbit coupling, though beyond about 20 eV a real band often breaks up into satellites. Levels that DFT puts deeper than 40 eV only keep DFT's energies, and are marked so. A level's make-up is Löwdin's, in the free atoms' orbitals.", "dipole_and_polarisability": "ωB97M-V without its VV10 term, in PySCF, with all electrons in x2c-TZVPPall and diffuse functions. The polarisability is the electronic part alone, from the dipole in small static fields."}, "checks_against_measurements": ["On 1 measured peak cross section of a transition metal's compound, BEB on Hartree–Fock's levels is off by 0.30 Å² (2.0%), but that is too few to judge. BEB on G₀W₀'s levels is off by 9.7%.", "The rates, and the cross sections away from the peak, aren't checked.", "On 23 measured first photoelectron bands of transition metals' compounds (mostly closed shells), G₀W₀ is off by a mean of 0.25 eV (2.6%) and at most 0.7 eV, which passes the limit of 5% that was set beforehand. Their deeper levels aren't checked.", "On 16 measured polarisabilities (of hydrides, halides, three metallocenes and OsO4), ωB97M-V is off by a mean of 0.31 Å³ (3.6%), which passes the limit of 6% that was set beforehand, as do its trends. It had no case like this one, so this counts as unchecked."], "vertical_ionisation_energy_eV": {"ωB97M-V": 11.12, "PBE0-D3(BJ)": 10.76, "r²SCAN-D4": 10.47, "B2GP-PLYP-D3(BJ)": 11.03, "CCSD(T)": 11.12}, "Hartree–Fock_orbitals_[binding_eV,kinetic_eV,electrons]": [[12.1, 25.2, 4, "moved to the ionisation energy"], [12.6, 23.8, 2], [12.9, 27.9, 2], [13.5, 24.2, 4], [13.9, 24.4, 4], [14.5, 31.4, 6], [15.0, 27.2, 2], [17.0, 56.7, 2], [18.9, 55.1, 2], [22.1, 49.0, 2], [29.4, 16.5, 6], [29.9, 14.7, 2], [39.3, 71.7, 2], [55.1, 66.8, 6], [85.6, 37.8, 2], [562.0, 794.4, 2]], "BEB_cross_section_Å²": {"12 eV": 0.205, "15 eV": 1.73, "20 eV": 5.91, "30 eV": 11.5, "50 eV": 16.1, "70 eV": 17.1, "100 eV": 16.7, "200 eV": 13.3, "500 eV": 7.8, "1000 eV": 4.73}, "its_peak": {"eV": 75, "Å²": 17.2}, "BEB_rate_coefficient_for_Maxwellian_electrons_m³_per_s": {"kT = 2 eV": {"value": 2.4e-16, "with_the_methods'_highest_and_lowest_ionisation_energies": [2.4e-16, 3.1e-16]}, "kT = 3 eV": {"value": 2.6e-15, "with_the_methods'_highest_and_lowest_ionisation_energies": [2.6e-15, 2.9e-15]}, "kT = 5 eV": {"value": 2e-14, "with_the_methods'_highest_and_lowest_ionisation_energies": [2e-14, 2.1e-14]}, "kT = 10 eV": {"value": 1.1e-13, "with_the_methods'_highest_and_lowest_ionisation_energies": [1.1e-13, 1.2e-13]}}, "on_G₀W₀'s_levels": {"G₀W₀_levels_[binding_eV,kinetic_eV,electrons,make-up]": [[11.3, 25.8, 4, "99% Cl 3p"], [11.7, 24.2, 2, "100% Cl 3p"], [11.9, 31.2, 2, "85% Cl 3p"], [12.4, 28.0, 2, "87% Cl 3p"], [12.5, 24.2, 2, "94% Cl 3p"], [12.8, 27.1, 4, "82% Cl 3p"], [13.2, 33.9, 6, "80% Cl 3p"], [13.6, 30.4, 2, "79% Cl 3p"], [14.9, 52.3, 2, "74% O 2p"], [16.9, 55.7, 2, "77% O 2p"], [20.6, 49.7, 2, "69% O 2p, 27% H 1s"], [24.8, 16.8, 6, "93% Cl 3s"], [25.2, 14.9, 2, "83% Cl 3s"], [34.1, 72.1, 2, "70% O 2s, 24% H 1s"], [47.1, 65.5, 6, "98% Ti 3p", "DFT's"], [72.4, 37.2, 2, "98% Ti 3s", "DFT's"], [525.2, 793.8, 2, "100% O 1s", "DFT's"]], "BEB_cross_section_Å²": {"12 eV": 0.205, "15 eV": 2.72, "20 eV": 7.45, "30 eV": 13.7, "50 eV": 18.6, "70 eV": 19.5, "100 eV": 18.9, "200 eV": 14.9, "500 eV": 8.69, "1000 eV": 5.25}, "its_peak": {"eV": 72, "Å²": 19.6}, "BEB_rate_coefficient_for_Maxwellian_electrons_m³_per_s": {"kT = 2 eV": 3.4e-16, "kT = 3 eV": 3.4e-15, "kT = 5 eV": 2.5e-14, "kT = 10 eV": 1.4e-13}, "agreement": "Its first level, at 11.27 eV, is 1% above ωB97M-V's vertical ionisation energy without its spin–orbit shift. Its peak is 14% above that on Hartree–Fock's levels, and its rate at kT = 3 eV is 34% above theirs."}, "in_ωB97M-V": {"dipole_moment_D": 3.8, "mean_polarisability_Å³": 15.5}, "atoms_in_ωB97X-D3(BJ)_Å": "Ti 0.000 0.000 0.000; Cl 1.265 -1.810 -0.109; Cl -1.903 0.168 -1.112; Cl 1.200 1.259 -1.299; Cl 0.124 1.138 1.843; O -1.293 -1.449 1.225; H -0.900 -2.328 1.273; H -2.181 -1.536 0.859", "run_times": ["ωB97X-D3(BJ) relaxations of a neutral species, with its vibrations, and its single points in four functionals and with spin–orbit coupling, and its ions at that structure, its Hartree–Fock orbitals and its dipole in small fields, in PySCF (8 atoms): 907 s on 8 vCPUs (AMD EPYC).", "ωB97X-D3(BJ) single points of a neutral and its cation, with the neutral's Hartree–Fock orbitals and G0W0 levels, in PySCF (8 atoms): 160 s on 4 vCPUs (Intel Xeon)."]}